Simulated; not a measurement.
{"property": "core-level binding energies and their shifts (XPS)", "surface": "Ru(0001), with a quarter layer of O in hcp hollows (2×2)", "species": "SiCl4 (silicon tetrachloride), after a reaction on the surface. It is split into Cl2Si (bonded to the surface's O and Ru) and 2 × Cl (bonded to the surface's Ru). Within the adsorbate 2 Si–Cl bonds opened. Within the slab 1 Ru–O bond opened.", "structure_from": "r²SCAN+rVV10 in our DFT code relaxed it, after a search with a learned potential. That search was for the whole adsorbate and met this product on the way, so other products may lie lower, and the barrier to it wasn't calculated. In that functional it lies at -2.98 eV from the clean slab and the free adsorbate.", "series": ["Core levels of the products of the adsorption of the chlorosilanes on Ru(0001), with a quarter layer of O in hcp hollows (2×2), changing the number of Cl", "Core levels of the products of the adsorption of the methylchlorosilanes on Ru(0001), with a quarter layer of O in hcp hollows (2×2), changing the number of Cl", "Core levels of the products of the adsorption of the compounds SiX4 on Ru(0001), with a quarter layer of O in hcp hollows (2×2), changing the ligands", "Core levels of the products of the adsorption of the compounds MCl4 on Ru(0001), with a quarter layer of O in hcp hollows (2×2), changing the central atom M", "Core levels of the products of the adsorption of SiCl4 on metals with adsorbed O, changing the metal, with its usual cover of O", "Core levels of the products of the adsorption of SiCl4 on the metals, nitrides and oxides that meet in selective deposition, changing the surface", "Core levels of the products of the adsorption of SiCl4 on Ru(0001), changing how the surface is ended"], "slab": "The slab was cut from the bulk crystal, with 4 atomic layers. The lowest 2 are held at the bulk's places. Here its cell has 64 Ru, 4 O, Si and 4 Cl in all, on 1.01 nm², which makes 0.99 of the added species per nm².", "definition": "A binding energy is the energy that takes one electron out of that atom's core shell, with the other electrons relaxed and the nuclei held, as in the main line of an X-ray photoelectron spectrum (XPS). It counts from the Fermi level. For a shift from a gas, the clean face's work function is added. A shift is this line less the other, so that a positive one is a higher binding energy. Its initial-state part is the change in the depth of the shell's Kohn–Sham level without a hole, and its final-state part is the rest, which is negative where the hole is better screened. Satellites, multiplets and vibrations are left out.", "method": "Plane-wave PAW DFT in VASP 6.6.1, in r²SCAN, RPBE and PBEsol, all on that one structure, with a cutoff of 450 eV, real-space projectors, Gaussian smearing of 0.15 eV, a shifted 3×3 mesh, and the Coulomb kernel cut off across the vacuum. The PAW files are Ru, O, Si_GW and Cl_GW. Each energy is the difference of two self-consistent total energies, with and without the hole (ΔSCF). The hole is spherical and has no spin, and the rest of the core is frozen. The runs have no spin. The electron goes to the Fermi level. Our own classical correction, for a charge and its mirror image with the calculated dipole, takes out the repulsion of the hole's periodic images. Charges are Bader's, from critic2, and count the hole's own. They're only a rough guide to a shift, since a hole makes its atom's basin swell, and the border between two atoms of one element moves easily. So a species' gain of Bader electrons overstates what the hole draws from the slab, most of all where its atom is bonded to the surface. A bond here is a distance within about 0.4 Å of the sum of two covalent radii.", "scale": "The calculation gives only differences, so each functional is made to match one measured line of each element, which no shift depends on: Si 2p3/2 at 107.1 eV in SiH4 gas (our estimate from the 107.3 eV that Ozaki et al., 2016 give for Si 2p, which we take for the doublet's centre); Cl 2p3/2 at 207.39 eV in HCl gas (as given by Beach, 1985); Ru 3d5/2 at 280 eV from the Fermi level in ruthenium (as given by the X-Ray Data Booklet); O 1s at 539.9 eV in H2O gas (as given by Ozaki et al., 2016).", "known_errors": "Our lab check was on faces of metals, clean and with atoms or small molecules. r²SCAN missed 19 measured shifts of the substrate's own top atoms by 0.07 eV on average, or 20% of their mean size (RPBE by 0.06 eV and PBEsol by 0.06 eV), and by 0.1 at most, and had the right sign in 15 of the 15 of 0.2 eV or more. It missed 34 binding energies by 0.20 eV on average, or 0.05% (RPBE by 0.26 eV and PBEsol by 0.27 eV), and by 0.7 at most. In a change of those from one species or surface to another it missed by 0.29 eV, or 23% of the changes' mean size. That met our own marks. It had no case like this one, with such a species on this sort of substrate, so these values' errors may be larger. On the molecules by which we chose the PAW files, r²SCAN's shifts differed on average from those of all-electron PySCF, whose whole core relaxes, by 0.18 eV for Si (7%; 6 molecules; 0.11 eV in the final-state part alone), 0.09 eV for Cl (3%; 7 molecules; 0.03 eV in the final-state part alone), 0.34 eV for Ru (5%; 3 molecules; 0.07 eV in the final-state part alone) and 0.03 eV for O (2%; 8 molecules; 0.05 eV in the final-state part alone). In tests on Al, Cu or Ru, a line moved by 0.02 eV on average and 0.07 at most with the holes twice as far apart, at the same coverage (6 holes, in PBEsol); by 0.01 eV on average and 0.02 at most with a finer k-mesh (6 holes, in PBEsol); by 0.04 eV on average and 0.14 at most with a cutoff of 600 eV and exact projectors (6 holes, in r²SCAN). At the top of a tall species the holes' distance moved one by 0.11 eV. No thicker slab of a metal was tested. No shift of a surface species from a free molecule was checked against measurements, and such a one also has the error of the face's vacuum level. The lines are for this coverage, and include the field of the species in the other cells. In three PBEsol tests outside metals, a quarter of the coverage moved a line by 0.14 to 0.37 eV, or 14 to 27% of the species' change to the vacuum level. A line also depends on its structure: bonds 0.02 Å shorter moved one molecule's Hf 4f by 0.22 eV.", "substrate": {"about": "Its own lines are of a hole in a supercell of 96 atoms of the bulk crystal, at the slab's calculated lattice. The scales' crystals have lattices of their own, so even a pure metal's line can differ a little from the one that sets its scale.", "binding_energy_eV": {"Ru 3d5/2": {"r²SCAN": 279.99, "RPBE": 280.0, "PBEsol": 279.99}}, "clean_face's_work_function_eV": {"r²SCAN": 5.21, "RPBE": 5.02, "PBEsol": 5.3}, "work_function_with_the_species_in_r²SCAN_eV": 5.45}, "lines": [{"line": "Si 2p3/2", "atom": "Si1", "which_is": "Si in Cl2Si, bonded to 2 Cl, and to O and Ru of the surface", "atoms_like_it_with_itself": 1, "bond_lengths_ang": {"Cl": [2.04, 2.21], "surface O": [1.65], "surface Ru": [2.32]}, "height_over_the_clean_face's_outermost_heavy_atom_ang": 0.9, "binding_energy_eV": {"r²SCAN": 100.8, "RPBE": 100.77, "PBEsol": 100.81}, "shifts": [{"from": "free SiCl4's Si bonded to 4 Cl", "eV": {"r²SCAN": -4.19, "RPBE": -4.12, "PBEsol": -3.87}, "initial-state_part_in_r²SCAN_eV": -1.48, "final-state_part_in_r²SCAN_eV": -2.71}], "in_r²SCAN": {"bader_charge_without_and_with_the_hole_e": [2.26, 1.65], "species'_gain_of_bader_electrons_with_the_hole": 1.2, "correction_for_the_hole's_images_already_included_eV": -0.01}}, {"line": "Cl 2p3/2", "atom": "Cl2", "which_is": "Cl, bonded to 3 Ru of the surface", "atoms_like_it_with_itself": 2, "bond_lengths_ang": {"surface Ru": [2.45, 2.52, 2.52]}, "height_over_the_clean_face's_outermost_heavy_atom_ang": 0.8, "binding_energy_eV": {"r²SCAN": 198.42, "RPBE": 198.52, "PBEsol": 198.59}, "shifts": [{"from": "free SiCl4's Cl bonded to Si", "eV": {"r²SCAN": -3.08, "RPBE": -3.07, "PBEsol": -2.8}, "initial-state_part_in_r²SCAN_eV": 0.43, "final-state_part_in_r²SCAN_eV": -3.51}], "in_r²SCAN": {"bader_charge_without_and_with_the_hole_e": [-0.41, 0.01], "species'_gain_of_bader_electrons_with_the_hole": 0.64, "correction_for_the_hole's_images_already_included_eV": -0.01}}, {"line": "Cl 2p3/2", "atom": "Cl3", "which_is": "Cl in Cl2Si, bonded to Si, and to Ru of the surface", "atoms_like_it_with_itself": 1, "bond_lengths_ang": {"Si": [2.21], "surface Ru": [2.54]}, "height_over_the_clean_face's_outermost_heavy_atom_ang": 1.3, "binding_energy_eV": {"r²SCAN": 198.77, "RPBE": 198.81, "PBEsol": 198.83}, "shifts": [{"from": "free SiCl4's Cl bonded to Si", "eV": {"r²SCAN": -2.74, "RPBE": -2.78, "PBEsol": -2.57}, "initial-state_part_in_r²SCAN_eV": 0.18, "final-state_part_in_r²SCAN_eV": -2.92}], "in_r²SCAN": {"bader_charge_without_and_with_the_hole_e": [-0.65, -0.06], "species'_gain_of_bader_electrons_with_the_hole": 0.67, "correction_for_the_hole's_images_already_included_eV": -0.03}}, {"line": "Cl 2p3/2", "atom": "Cl4", "which_is": "Cl in Cl2Si, bonded to Si", "atoms_like_it_with_itself": 1, "bond_lengths_ang": {"Si": [2.04]}, "height_over_the_clean_face's_outermost_heavy_atom_ang": 2.6, "binding_energy_eV": {"r²SCAN": 198.93, "RPBE": 198.96, "PBEsol": 198.96}, "shifts": [{"from": "free SiCl4's Cl bonded to Si", "eV": {"r²SCAN": -2.58, "RPBE": -2.62, "PBEsol": -2.44}, "initial-state_part_in_r²SCAN_eV": -0.43, "final-state_part_in_r²SCAN_eV": -2.15}], "in_r²SCAN": {"bader_charge_without_and_with_the_hole_e": [-0.74, -0.04], "species'_gain_of_bader_electrons_with_the_hole": 0.75, "correction_for_the_hole's_images_already_included_eV": -0.11}}, {"line": "Ru 3d5/2", "atom": "Ru5", "which_is": "surface Ru bonded to 9 Ru, and to Si of the species", "atoms_like_it_with_itself": 1, "bond_lengths_ang": {"Ru": "2.55 to 2.81", "species Si": [2.32]}, "height_over_the_clean_face's_outermost_heavy_atom_ang": -1.2, "binding_energy_eV": {"r²SCAN": 279.7, "RPBE": 279.71, "PBEsol": 279.69}, "shifts": [{"from": "the substrate's own line", "eV": {"r²SCAN": -0.3, "RPBE": -0.29, "PBEsol": -0.31}, "initial-state_part_in_r²SCAN_eV": -0.39, "final-state_part_in_r²SCAN_eV": 0.09}], "in_r²SCAN": {"bader_charge_without_and_with_the_hole_e": [-0.3, -0.6], "correction_for_the_hole's_images_already_included_eV": 0.0}}, {"line": "O 1s", "atom": "O6", "which_is": "surface O bonded to 2 Ru, and to Si of the species", "atoms_like_it_with_itself": 1, "bond_lengths_ang": {"Ru": [2.14, 2.34], "species Si": [1.65]}, "height_over_the_clean_face's_outermost_heavy_atom_ang": 0.6, "binding_energy_eV": {"r²SCAN": 529.89, "RPBE": 529.94, "PBEsol": 530.13}, "in_r²SCAN": {"bader_charge_without_and_with_the_hole_e": [-1.31, -0.87], "correction_for_the_hole's_images_already_included_eV": -0.01}}, {"line": "Ru 3d5/2", "atom": "Ru7", "which_is": "surface Ru bonded to O and 9 Ru, and to Cl of the species", "atoms_like_it_with_itself": 4, "bond_lengths_ang": {"O": [2.03], "Ru": "2.59 to 2.84", "species Cl": [2.47]}, "height_over_the_clean_face's_outermost_heavy_atom_ang": -1.1, "binding_energy_eV": {"r²SCAN": 280.11, "RPBE": 280.1, "PBEsol": 280.11}, "shifts": [{"from": "the substrate's own line", "eV": {"r²SCAN": 0.12, "RPBE": 0.11, "PBEsol": 0.12}, "initial-state_part_in_r²SCAN_eV": 0.2, "final-state_part_in_r²SCAN_eV": -0.08}], "in_r²SCAN": {"bader_charge_without_and_with_the_hole_e": [0.34, 0.02], "range_of_the_like_atoms'_initial-state_shifts_from_this_one_eV": [-0.01, 0.1], "correction_for_the_hole's_images_already_included_eV": 0.0}}, {"line": "Ru 3d5/2", "atom": "Ru8", "which_is": "surface Ru bonded to 9 Ru, and to Cl of the species", "atoms_like_it_with_itself": 3, "bond_lengths_ang": {"Ru": "2.56 to 2.72", "species Cl": [2.45]}, "height_over_the_clean_face's_outermost_heavy_atom_ang": -1.2, "binding_energy_eV": {"r²SCAN": 279.69, "RPBE": 279.71, "PBEsol": 279.73}, "shifts": [{"from": "the substrate's own line", "eV": {"r²SCAN": -0.31, "RPBE": -0.29, "PBEsol": -0.26}, "initial-state_part_in_r²SCAN_eV": -0.22, "final-state_part_in_r²SCAN_eV": -0.09}], "in_r²SCAN": {"bader_charge_without_and_with_the_hole_e": [0.12, -0.17], "range_of_the_like_atoms'_initial-state_shifts_from_this_one_eV": [-0.16, 0.0], "correction_for_the_hole's_images_already_included_eV": 0.0}}], "agreement_of_the_functionals": {"shifts_whose_sign_they_agree_on": 7, "shifts_whose_sign_they_disagree_on": 0, "their_mean_span": "0.15 eV, or 8% of the shifts' mean size"}, "clean_face's_top_atoms'_binding_energies_in_r²SCAN_eV": ["O bonded to 3 Ru, 0.0 Å deep: 530.12", "Ru bonded to O and 9 Ru, 1.1 Å deep: 280.10", "Ru bonded to 9 Ru, 1.2 Å deep: 279.49", "Ru bonded to 12 Ru, 3.2 Å deep: 280.20"], "structure": {"about": "In Å, with z along the outward normal. The atoms with lines are numbered, and the rest of the species and the slab's nearest atoms follow.", "cell_ang": [[10.788, 0.0, 0.0], [-5.394, 9.343, 0.0], [0.0, 0.0, 21.0]], "atoms": ["Si1 0.00 0.00 0.00", "Cl2 -0.76 -4.37 -0.05", "Cl3 1.49 1.57 0.46", "Cl4 -0.07 -1.05 1.75", "Ru5 0.64 -0.72 -2.12", "O6 -1.44 0.75 -0.27", "Ru7 3.25 -0.69 -1.98", "Ru8 -0.75 -2.99 -2.07", "Cl 3.37 -2.26 -0.07", "O 4.72 0.18 -0.90", "Ru -0.80 1.69 -2.08", "Ru -2.10 -0.64 -2.02", "Ru 4.63 -3.00 -2.08", "Ru 1.95 -2.94 -2.00", "Ru -2.06 -5.37 -1.96", "Ru 0.51 -5.39 -1.97", "Ru 1.89 1.64 -2.05", "Ru 0.61 -2.26 -4.14", "Ru 1.97 0.11 -4.13", "Ru -2.12 -2.21 -4.09", "Ru -0.74 0.10 -4.14", "Ru -0.76 -4.59 -4.10", "Ru 3.27 -2.21 -4.11", "Ru 4.64 0.12 -4.14", "Ru -3.47 -2.89 -2.02", "Ru 4.64 1.75 -2.04", "Ru 6.09 -0.70 -2.02", "Ru -3.44 1.66 -2.12", "O 2.01 -4.66 -0.93", "O -3.58 -4.53 -0.90"]}, "run_times": ["the ground state of a slab in VASP, in PBEsol and then RPBE and then r²SCAN (73 atoms): 1,401 s on 16 vCPUs (Intel Xeon).", "a core hole of a slab in VASP, in PBEsol and then RPBE and then r²SCAN, 8 runs (73 atoms): 1,216 to 2,647 s each on 16 vCPUs (AMD EPYC, Intel Xeon)."]}